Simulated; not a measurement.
{"material": "amorphous Ti₀.₈Ga₀.₂O₁.₉ on 4H-SiC", "family": "amorphous insulators on GaN and silicon carbide", "design": {"channel": "4H-SiC", "host": "Ti", "guest": "Ga", "share": 0.2, "nitrogen": 0}, "what": "band alignment of amorphous Ti₀.₈Ga₀.₂O₁.₉ on 4H-SiC(0001)", "method": "The line-up is the mean of 8 stacks in r²SCAN, and the insulator's edges are the median of 6 vibrating cells in dielectric-dependent PBE0. All were quenched with the learned potential PET-MAD. The channel's edges are HSE06's, with spin–orbit coupling. The code is our DFT code, but for the channel's lattice and spin–orbit shift and the permittivity, which are VASP's. The interfaces are abrupt, with no interlayer. A stack has a gap if r²SCAN gives it over 0.3 eV at its one k-point. The others are averaged in, and the barriers are unsound if they are the majority. VASP is version 6.6.1, in our patched build r9 for the channel, and our patched build r10 for the permittivity. Stacks and cells of the glass are tested by their structures, with limits of our own, and those that fail are left out of the means. A stack fails if no chain of bonds leads through its insulator, if it holds a molecule of N₂, or if it partly crystallised. A cell of the glass fails for either of the last two reasons, and also counts as partly crystallised if neighbouring cations' bond-order vectors q₆ overlap by over 0.5 on average. One with a bond between two anions is also run in r²SCAN on 2×2×2 k-points, and fails unless it has a gap of at least 0.5 eV there. Any that fail several tests are counted under only one. The method's own check against measurements was made without these tests. In 4 of the 6 cells of the glass that count, the conduction edge passes over a different number of empty levels in the snapshot than at rest, so its shift with the vibrations is partly a change of level. PET-MAD gives forces in two ways, as the gradient of its energy and by a quicker direct prediction, which needn't agree with it. The glass alone was quenched with the gradient. The stacks, and the glasses in the method's own check against measurements, were quenched with the direct forces. On average, the middles of the stacks' films are 91% as dense as the glass. The optical permittivity is from r²SCAN in VASP.", "check_against_measurements": {"summary": "Barriers for holes were compared with 18 photoemission values from three groups, mostly of simple oxides on GaN. A change of insulator within one group's values was 0.63 eV off, against 1.03 eV for predicting no change, but among the metal oxides alone it was hardly better than predicting no change. Barriers for electrons failed the same check (1.6 eV off, no better than no change), and oxynitrides, the interface's own dipole and the other properties are unchecked.", "properties": {"barrier for holes": {"bar": "missed, with an error in a change of 0.63 eV, where 0.5 was allowed and predicting no change gives 1.03", "least_change_taken_as_resolved": "0.65 eV"}}, "failed": {"barrier for electrons": "an error in a change of 1.63 eV, against a bar of 0.50 and 1.60 for predicting no change"}}, "known_limit": "Against 12 measured cases on GaN and SiC, ten of this method's conduction edges were within about 0.8 eV, as often high as low. MgO's was about 3 eV too low, and that of an oxide of Al and Ti 1.5 eV too high. So a change in the barrier for electrons between insulators was no better than predicting none.", "caveats": ["By our own rule, a cell is partly crystallised if its cations' strongest Bragg peak is over half a perfect crystal's. Glassy ones have 0.15 to 0.4 of it, and some lie between.", "The hybrid's gaps of these glasses can miss those of real films by about 2 eV either way. Silica's is 9.9 eV against a measured 8.9 (Afanas'ev and Stesmans, 2000), and MgO's barriers on GaN are 2.3 eV for holes and 0.1 for electrons, against a measured 1.2 and 2.8 (Supardan and colleagues, 2019)."], "percent_of_stacks_with_a_gap": 100.0, "channel_gap_ev": 3.137, "values": {"electron_barrier_ev": -0.273, "hole_barrier_ev": 2.024, "insulator_gap_ev": 4.889, "density_g_cm3": 3.468, "optical_permittivity": 4.238}, "standard_errors_of_sampling": {"electron_barrier_ev": 0.1, "hole_barrier_ev": 0.065, "insulator_gap_ev": 0.119, "density_g_cm3": 0.065, "optical_permittivity": 0.09}, "tests_of_the_structures": {"stacks": {"calculated": 10, "passed": 8, "partly_crystallised": 2}, "cells_of_the_glass": {"calculated": 6, "passed": 6}}, "definitions": "The barrier for holes is the channel's valence edge less the insulator's, and that for electrons is the insulator's conduction edge less the channel's. By our own rule, the glass's valence edge passes over one filled level for every 20 anions, which in oxides usually puts it 0.2 to 0.7 eV under the highest, and with nitrogen can put it further. Its conduction edge passes over up to as many empty levels that are spread over fewer than ten atoms.", "run_times": ["r²SCAN and HSE06 on the channel's crystal in our DFT code (8 atoms): 8 s on 16 vCPUs (Intel Xeon).", "melt and quench of the insulator on the channel with PET-MAD, 10 runs (267 atoms): 665 to 1,457 s each on 16 vCPUs (AMD EPYC, Intel Xeon).", "r²SCAN relaxation of the stack in our DFT code, 10 runs (363 atoms): 190 to 359 s each on 16 vCPUs (AMD EPYC, Intel Xeon).", "melt, quench and vibrations of the glass with PET-MAD, on its energy's gradient, 6 runs (116 atoms): 4,272 to 4,612 s each on 4 vCPUs (AMD EPYC).", "r²SCAN relaxation of the glass in our DFT code, 6 runs (116 atoms): 158 to 660 s each on 16 vCPUs (AMD EPYC).", "levels of the glass in our DFT code, once with HSE06 and twice with dielectric-dependent PBE0, 6 runs (116 atoms): 365 to 1,112 s each on 16 vCPUs (AMD EPYC, Intel Xeon)."]}